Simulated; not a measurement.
{"formula": "Y3Cu4Ga2", "space_group": "C2/m", "property": "relaxed structure and formation energy", "method": {"name": "r²SCAN", "program": "dft", "known_error": "On alloys and other crystals with few anions or none in our tests, it missed measured formation enthalpies by 0.05 eV per atom and volumes by 1.5% on average. Its competing phases and elements may have used any of our builds. Put on one zero, their energies agreed within 0.13 meV per atom in nine of ten, but about one magnetic run in fifty ended in another state."}, "notes": ["A learned potential took the relaxation's first steps, and DFT finished it. No distortion of lower symmetry was looked for, except any that an order of spins or orbitals brings, so the crystal may be unstable against one.", "The hull is built from a list of measured and predicted phases of these elements, in the same method. Most of those were relaxed by a learned potential and then loosely by DFT, which in a few left the potential's cell as it was.", "In our tests the cohesive energies of 22 transition metals missed by 0.4 eV per atom on average, and a compound carries its elements' errors in proportion.", "The states at the Fermi level are averaged over about 0.1 eV.", "A label such as Y1 counts that element's sites, in the structure's order.", "The formation energy is relative to hcp Y (ferromagnetic in r²SCAN, unlike the real metal; the moments lower that metal by about 40 meV per Y atom), fcc Cu and α-Ga.", "Our list of phases has no other structure of this formula, so none was compared."], "structure": {"cell": {"a": 10.348, "b": 4.279, "c": 8.208, "beta": 111.88}, "sites": [["Y", "2a", 0, 0, 0], ["Y", "4i", 0.3528, 0, 0.3145], ["Cu", "4i", 0.0842, 0, 0.4152], ["Cu", "4i", 0.2768, 0, 0.9398], ["Ga", "4i", 0.3573, 0, 0.6916]], "relaxed_in": "r²SCAN", "before_relaxation": {"source": "a calculated one from the Alexandria database", "space_group": "C2/m", "cell": {"a": 10.404, "b": 4.313, "c": 8.292, "beta": 112.17}, "sites": [["Y", "2a", 0, 0, 0], ["Y", "4i", 0.3523, 0, 0.3152], ["Cu", "4i", 0.0832, 0, 0.4145], ["Cu", "4i", 0.2775, 0, 0.9406], ["Ga", "4i", 0.3589, 0, 0.6929]]}}, "values": {"formation_energy_eV_per_atom": -0.441, "energy_above_hull_meV_per_atom": 27, "cohesive_energy_eV_per_atom": 4.18, "band_gap_eV": 0.0, "states_at_fermi_level_per_eV_per_atom": 0.66, "unenhanced_sommerfeld_coefficient_mJ_per_K2_per_mol_of_atoms": 1.55, "density_g_per_cm3": 6.5, "volume_Å3_per_atom": 18.74, "magnetic_order": "none", "dimensions_of_bonding": 3, "is_polar": false, "nearest_neighbours_Å": {"Cu–Ga": 2.47, "Y–Cu": 2.88}, "neighbours": {"Y1": "8 Cu (4 at 3.05, 2 at 3.08 and 2 at 3.19 Å), 4 Ga at 3.22 Å and 2 Y at 3.60 Å", "Y2": "8 Cu at 2.88 to 3.18 Å, 4 Ga (1 at 3.02, 2 at 3.04 and 1 at 3.08 Å) and 2 Y at 3.41 and 3.60 Å", "Cu1": "3 Ga (2 at 2.47 and 1 at 2.89 Å), 1 Cu at 2.60 Å and 6 Y at 2.97 to 3.19 Å", "Cu2": "1 Ga at 2.47 Å, 2 Cu at 2.50 Å and 6 Y at 2.88 to 3.08 Å", "Ga": "4 Cu (3 at 2.47 and 1 at 2.89 Å) and 6 Y at 3.02 to 3.22 Å"}, "shortest_distances_of_other_pairs_Å": {"Ga–Ga": 3.77}, "lowest_mixture_of_other_formulas": [{"formula": "YCuGa", "space_group": "Pnma", "share_of_atoms": 0.667, "formation_energy_eV_per_atom": -0.58, "structure_is_from": "Alexandria"}, {"formula": "YCu2", "space_group": "Imma", "share_of_atoms": 0.333, "formation_energy_eV_per_atom": -0.244, "structure_is_from": "the Materials Project"}], "energy_above_that_mixture_meV_per_atom": 27}, "notes_on_the_results": {"notes": ["The relaxed crystal is itself among the listed phases, one from Alexandria.", "No lower state came from starting with parallel or opposed spins."]}, "run_times": {"relaxation_and_ground_state": ["The learned potential PET-MAD, first guess at the structure, which DFT may not use (9 atoms): 10 s on 4 vCPUs (Intel Xeon).", "r²SCAN single point, 8 runs (9 atoms): from 10 s (64 k-points, spin-polarised) to 32 s (192 k-points, spin-polarised, light settings) on 4 vCPUs (AMD EPYC), summing to 2.7 min.", "r²SCAN single point, 4 runs: from 7 s (9 atoms, 576 k-points) to 23 s (18 atoms, 96 k-points, spin-polarised, light settings) on 16 vCPUs (AMD EPYC), summing to 59 s.", "r²SCAN relaxation, 2 runs (9 atoms, 4 steps): 13 s (240 k-points) and 19 s (576 k-points) on 16 vCPUs (AMD EPYC).", "r²SCAN single point with band energies (9 atoms, 288 k-points, bands at 414 k-points): 17 s on 16 vCPUs (AMD EPYC).", "Together these used 40 vCPU-minutes."]}}